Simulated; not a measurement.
{"formula": "HfGa2", "space_group": "I4_1/amd", "property": "vacancy", "of": {"defect": "Ga vacancy", "site": ["Ga", "8e", 0, 0.25, 0.1242], "charge": 0}, "method": {"name": "r²SCAN supercell, relaxed in a fixed cell", "program": "dft", "known_error": "In 25 pure metals the vacancy's energy was 0.3 eV from the measured one on average and up to 1.1 eV off; no alloy or metallic compound was checked, and of magnetic compounds only two oxides, whose O vacancies were 0.3 and 0.9 eV too high."}, "notes": ["It is in a supercell of 108 atoms that repeats every 12.1 Å.", "Its cell was run without spin, so no moment was looked for.", "In the compound the chemical potential of Ga is at most its element's, and wherever it is lower, the vacancy costs less by as much.", "An element's sites are numbered in the order in which the structure lists them.", "The values leave out spin–orbit coupling."], "structure": {"origin_choice": 2, "cell": {"a": 4.032, "c": 25.369}, "sites": [["Hf", "8e", 0, 0.25, 0.2997], ["Ga", "8e", 0, 0.25, 0.1242], ["Ga", "8e", 0, 0.25, 0.7865]], "relaxed_in": "r²SCAN", "starting_structure": "a measured one from the Crystallography Open Database"}, "values": {"formation_energy_with_its_atom_put_in_its_element_eV": 1.03, "the_same_with_no_atom_moved_eV": 1.28, "element_as": "α-Ga (space group Cmce)", "change_of_net_moment_muB": null}, "ground_state": {"method": "r²SCAN", "program": "dft", "energy_above_hull_meV_per_atom": 0, "magnetic_order": "none"}, "notes_on_the_results": {"notes": ["Of the sites that DFT relaxed, the cheapest is Ga1. The energy with no atom moved is rough, since it adds the gain by relaxing as found on the relaxation's coarser k-points.", "Relaxing moves the nearest atoms: 4 Hf by 0.01 Å outwards on average; 8 Ga by 0.05 to 0.16 Å inwards.", "The final run's finer k-points lowered the vacancy's energy by 0.17 eV, which is included. A learned potential (PET-OMat) gave DFT its first guesses, and found no other low minimum by pushing the atoms around this vacancy. Also relaxed: Ga2, 0.72 eV higher (its largest move is Ga's 0.11 Å). That comparison is only on the relaxation's coarser k-points."]}, "run_times": {"this_property": ["The learned potential PET-OMat, relaxations of a supercell with a vacancy (107 atoms, 2 defect positions): 43 s on 16 vCPUs (AMD EPYC).", "r²SCAN relaxation in a fixed cell, 3 runs (16 k-points): from 1.9 min (108 atoms, 4 steps) to 2.3 min (107 atoms, 4 steps) on 16 vCPUs (AMD EPYC), summing to 6.3 min.", "r²SCAN single point, 2 runs (12 atoms): 10 s (144 k-points) and 24 s (675 k-points) on 4 vCPUs (AMD EPYC).", "r²SCAN single point, 3 runs (107 atoms): from 82 s (16 k-points) to 8.0 min (75 k-points) on 16 vCPUs (AMD EPYC), summing to 11 min.", "Together these used 4.8 vCPU-hours.", "Its runs, timed or not, include those on the perfect crystal, but not any shared ones behind its element's energy."]}}